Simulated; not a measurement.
{"formula": "Ag3BiTe3", "space_group": "R-3", "property": "spin–orbit splittings at the band edges", "method": {"name": "r²SCAN with spin–orbit coupling", "program": "dft", "known_error": "In our tests on 11 semiconductors with no atom heavier than tellurium, r²SCAN's split-off energies were typically 5% under the measured ones (in Carrier and Wei, arXiv:cond-mat/0403409), while its gaps are usually too narrow, and its spin splittings have had only one test against measurement (Sakano et al., arXiv:1205.3005)."}, "notes": ["The bands, and so the gap, were made self-consistent with spin–orbit coupling, with no atom moved.", "The crystal has an inversion, which with time reversal keeps every level twofold, so no band's spins are split.", "Coordinates of k are in the reciprocal axes of the conventional cell.", "The remaining notes are on the crystal's structure and ground state.", "The ground state's two gaps alone don't show whether spin–orbit coupling has inverted the bands.", "r²SCAN+rVV10 puts Cu's and Ag's filled d levels too high, so such a compound's gap is typically 0.6 to 1.1 eV too narrow, and can close.", "With spin–orbit coupling a gap in r²SCAN+rVV10 is usually too narrow, unless the bands are inverted, so it needn't be nearer the real one than the gap without."], "caution": "Some of these results are doubtful; see the notes after them.", "structure": {"cell": {"a": 7.717, "c": 22.679}, "sites": [["Ag", "18f", 0.0085, 0.3693, 0.3658], ["Bi", "6c", 0, 0, 0.1681], ["Te", "18f", 0.0005, 0.685, 0.4256]], "relaxed_in": "r²SCAN+rVV10", "starting_structure": "a calculated one from the Alexandria database"}, "values": {"r²SCAN_gap_without_the_coupling_eV": 1.0, "r²SCAN_gap_with_the_coupling_eV": 0.54, "valence_top_at": "near k = (0.08, 0.13, 0.58)", "conduction_bottom_at": "near k = (0, 0, 0.5)", "valence_spin_splitting_meV": 0, "valence_spin_splitting_coefficient_α_eV_Å": 0, "conduction_spin_splitting_meV": 0, "conduction_spin_splitting_coefficient_α_eV_Å": 0}, "ground_state": {"method": "r²SCAN+rVV10", "program": "dft", "energy_above_hull_meV_per_atom": 35, "magnetic_order": "none"}, "notes_on_the_results": {"notes": ["In so narrow a gap the coupling may have inverted the bands, which this calculation doesn't check.", "Without the coupling, neither edge is a threefold level that lies clear of the other bands, so no split-off energy is given."]}, "run_times": {"this_property": ["r²SCAN single point, 2 runs (14 atoms): 11 s (25 k-points) and 21 s (100 k-points) on 4 vCPUs (AMD EPYC).", "r²SCAN single point with band energies, 4 runs (14 atoms, 25 k-points): from 13 s (bands at 54 k-points) to 15 s (bands at 83 k-points) on 16 vCPUs (AMD EPYC), summing to 56 s.", "r²SCAN single point with band energies (14 atoms, 25 k-points, bands at 21 k-points): 18 s on 4 vCPUs (AMD EPYC).", "r²SCAN+SOC single point with band energies (14 atoms, 25 k-points, with a search for the band edges over many further k-points): 21 s on 16 vCPUs (AMD EPYC).", "Together these used 24 vCPU-minutes."]}}